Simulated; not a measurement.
{"formula": "Cr3CoPd12", "space_group": "P4/mmm", "property": "orbital make-up of the electronic states", "method": {"name": "r²SCAN, with Löwdin's projections of the states", "program": "our DFT code", "known_error": "In our tests on 61 crystals, our DFT code and VASP agreed within 0.05 eV on a centre and 1 point on a share nine times in ten, but another choice of orbitals often changes a share by 10 to 60% of itself, and typically moves a centre by 0.1 eV, or by 0.3 for an early metal's d and 0.7 for a metal's p."}, "notes": ["Our DFT code projects the states on free atoms' orbitals, made orthogonal by Löwdin's method, and our own script averages over energy, so counts and shares are approximate.", "A shell's centre is the mean energy of the middle 80% of its filled states, over all its element's atoms, and its marks are the means around their 10% and 90% points. Its count includes its share of the bonds, so a formally empty shell has one too.", "Energies are from the Fermi level, and states are counted down to −12 eV, or −17 for Cr 3d. A shell may have gaps between its marks, so its centre is a mean and needn't be a level. Weight in a distant band can pull a mark far out, and the centre too.", "Densities of states are of both spins, and are converged to about 5%, except beside narrow peaks and in dips. Those at the Fermi level are averaged over about 0.1 eV, so beside a steep edge they take in its tail.", "The rest of the states lies in shells that aren't named, such as most elements' outer s, or in no orbital, as between the atoms. Most metals' empty p shells aren't projected on, so their neighbours' counts and shares take in part of that weight.", "The remaining notes are on the crystal's structure and ground state.", "r²SCAN puts the magnetic metals Cr, Fe and Co too low in energy beside many of their compounds, so one that has been made can seem unstable, most of all where that element is among its competing phases.", "r²SCAN can give a metal moments that are too large, or that the real one lacks, and can choose the wrong order."], "structure": {"cell": {"a": 3.898, "c": 15.4}, "sites": [["Cr", "1a", 0, 0, 0], ["Cr", "2g", 0, 0, 0.2531], ["Co", "1b", 0, 0, 0.5], ["Pd", "1c", 0.5, 0.5, 0], ["Pd", "1d", 0.5, 0.5, 0.5], ["Pd", "2h", 0.5, 0.5, 0.2524], ["Pd", "4i", 0, 0.5, 0.1264], ["Pd", "4i", 0, 0.5, 0.3783]], "relaxed_in": "r²SCAN", "starting_structure": "a calculated one from the Alexandria database"}, "values": {"filled_shells": {"Cr 3d": {"electrons_per_atom": 4.8, "centre_eV": -1.84, "lower_mark_eV": -4.3, "upper_mark_eV": -0.3}, "Co 3d": {"electrons_per_atom": 7.5, "centre_eV": -2.69, "lower_mark_eV": -4.8, "upper_mark_eV": -0.5}, "Pd 4d": {"electrons_per_atom": 9.3, "centre_eV": -2.81, "lower_mark_eV": -4.7, "upper_mark_eV": -0.7}}, "states_at_the_fermi_level_per_eV_per_atom": 1.35, "mean_states_per_eV_per_atom_in_ranges_from_the_fermi_level": {"−1.5 to 0 eV": 1.45, "−0.3 to 0 eV": 1.51, "0 to 0.3 eV": 0.9, "0 to 1.5 eV": 0.5}, "shares_at_the_fermi_level_percent": {"Pd 4d": 64, "Cr 3d": 21, "Co 3d": 8, "the rest": 7}, "states_at_the_fermi_level_per_eV_per_atom_of_its_element": {"Cr 3d": 1.52, "Co 3d": 1.64, "Pd 4d": 1.15}}, "ground_state": {"method": "r²SCAN", "program": "our DFT code", "energy_above_hull_meV_per_atom": 11, "magnetic_order": "antiferromagnetic"}, "notes_on_the_results": {"notes": ["Within 1.5 eV of the Fermi level the density of states, per eV and atom and averaged over about 0.1 eV, is highest (1.91) at the lower end of that range. Within 1.5 eV of the Fermi level it is lowest (0.34) at +0.80 eV."]}, "run_times": {"this_property": ["Our DFT code, r²SCAN single point with density of states (32 atoms, 147 k-points, 720-point k-mesh for the density of states, spin-polarised): 7.4 min on 16 vCPUs (Intel Xeon)."]}}